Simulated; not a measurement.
{"formula": "Tb2Pd2In", "space_group": "P4/mbm", "property": "plasma frequency and Fermi velocity", "method": {"name": "r²SCAN", "program": "Our DFT code and BoltzTraP2 26.3.1", "known_error": "In our tests on 28 metals, its plasma frequencies missed the measured ones by 13% in the median and were mostly too high, most of all in the magnets Fe and FeSn, at 1.7 and 2.6 times the measured."}, "notes": ["BoltzTraP2 interpolated the bands from 616 irreducible k-points. The sums over the Fermi surface are at 300 K, without spin–orbit coupling. The plasma frequency is Drude's, unscreened. All electrons are taken to have one mean free path λ, which isn't calculated. Correlations that make electrons heavier are left out.", "The remaining notes are on the crystal's structure and ground state.", "Tb is calculated as trivalent, with its 4f electrons held in the core, so their moment and levels are left out. Its PAW file is pslibrary's, regenerated with an added f projector that was set by agreement with VASP."], "caution": "The crystal's structure or ground state is in some doubt; see the notes after the results.", "values": {"plasma_frequency_eV": 3.77, "rms_fermi_velocity_1e5_m_per_s": 4.85, "resistivity_times_mean_free_path_1e-16_ohm_m2": 18.7, "lowest_plasma_frequency_eV": 3.44, "highest_plasma_frequency_eV": 4.35, "resistivity_times_mean_free_path_along_best_axis_1e-16_ohm_m2": 14.9, "resistivity_times_mean_free_path_along_worst_axis_1e-16_ohm_m2": 21.3}, "structure": {"cell": {"a": 7.705, "c": 3.702}, "sites": [["Tb", "4g", 0.1743, 0.6743, 0], ["Pd", "4h", 0.3723, 0.8723, 0.5], ["In", "2b", 0, 0, 0.5]], "relaxed_in": "r²SCAN", "starting_structure": "a calculated one from the Materials Project"}, "ground_state": {"method": "r²SCAN", "program": "our DFT code", "energy_above_hull_meV_per_atom": 0, "magnetic_order_without_4f_moments": "none"}, "notes_on_the_results": {"notes": ["The plasma frequency is 3.44 eV in the ab plane and 4.35 along c, with a root mean square of 3.77. On their own k-mesh, these sums have 0.51 states per eV and atom at the Fermi level.", "The resistivity times λ is 21.3 × 10⁻¹⁶ Ω m² in the ab plane and 14.9 along c, with a harmonic mean of 18.7.", "The remaining notes are on the crystal's structure and ground state.", "Learned potentials relaxed some other structures of this formula and put them higher, and DFT didn't calculate them, so one may still be lower."]}, "run_times": {"this_property": ["Our DFT code, r²SCAN single point with band energies (10 atoms, 275 k-points, bands at 48 k-points): 26 s on 4 vCPUs (AMD EPYC).", "Our DFT code, r²SCAN single point with band energies, 6 runs (10 atoms, 275 k-points): from 10 s (bands at 106 k-points) to 22 s (bands at 616 k-points) on 16 vCPUs (AMD EPYC), summing to 91 s.", "BoltzTraP2, band interpolation and Boltzmann transport, 4 runs (10 atoms, 8 bands): from 6 s (48 irreducible k-points) to 10 s (616 irreducible k-points) on 4 vCPUs (AMD EPYC), summing to 31 s.", "Together these used 28 vCPU-minutes."]}}